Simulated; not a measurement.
{"formula": "CeIrGe", "space_group": "Pnma", "property": "magnetic ground state among collinear orders", "method": {"name": "r²SCAN", "program": "dft", "known_error": "On compounds of Ce, Yb and the actinides in our tests, it told rightly whether a magnet has a net moment or is an antiferromagnet in 29 of 41, and gave moments to 30 of 43 that have no magnetic order."}, "notes": ["The moments are spins alone, and a site's is that within a sphere whose radius is about 0.4 of its atom's shortest bond.", "The values with spin–orbit coupling rest on a further run, with no atom moved and the spins started along c. All the others leave it out. A small change in Ce's spin doesn't show that the coupling matters little.", "The polarisation is averaged over about 0.1 eV.", "r²SCAN leaves the 4f electron of trivalent Ce at the Fermi level, which can make an insulator a metal. A partly filled 4f shell has several states in r²SCAN, and a calculation can end in one that is up to 0.1 eV per atom above the lowest.", "r²SCAN can give a metal moments that are too large, or that the real one lacks, and can choose the wrong order.", "The moment on Ce is the spin alone, without the orbital moment, which opposes the spin and is usually larger."], "caution": "Some of these results are doubtful; see the notes after them.", "values": {"magnetic_order": "ferromagnetic", "kind_of_order_is_decided_in_this_method": true, "net_moment_μB_per_formula_unit": 0.86, "magnetisation_T": 0.17, "site_moments_μB": {"Ce": 0.61, "Ge": 0.04}, "spin_polarisation_at_fermi_level_percent": 50, "with_spin_orbit": {"sizes_of_spin_moments_μB": {"Ce": 0.53}, "net_spin_moment_μB_per_formula_unit": 0.76}, "without_it_on_the_same_k_points": {"sizes_of_spin_moments_μB": {"Ce": 0.61}, "net_spin_moment_μB_per_formula_unit": 0.86}, "list_of_orders": [{"order": "parallel spins", "energy_meV_per_magnetic_atom": 0}, {"order": "spins opposed in half of the Ce–Ce pairs at 3.64 Å and none at 3.73 Å", "energy_meV_per_magnetic_atom": 10.7}, {"order": "spins opposed in none of the Ce–Ce pairs at 3.64 Å and 1/4 at 3.73 Å", "energy_meV_per_magnetic_atom": 11.9}, {"order": "spins opposed in all of the Ce–Ce pairs at 3.64 Å and none at 3.73 Å", "energy_meV_per_magnetic_atom": 12.6}]}, "structure": {"cell": {"a": 7.11, "b": 4.407, "c": 7.54}, "sites": [["Ce", "4c", 0.016, 0.25, 0.1992], ["Ir", "4c", 0.2874, 0.25, 0.9109], ["Ge", "4c", 0.176, 0.25, 0.5834]], "relaxed_in": "r²SCAN", "starting_structure": "a measured one from the Crystallography Open Database"}, "ground_state": {"method": "r²SCAN", "program": "dft", "energy_above_hull_meV_per_atom": 0}, "notes_on_the_results": {"notes": ["By their coarse meshes of k-points, the list's energies can be several meV off.", "This is the lowest state found from 11 collinear starts. The list's distances and energies, per Ce, are from rougher runs with fewer k-points, on the structure relaxed from parallel spins. With the full k-points, and relaxed only where that promised a gain, the best other state lies 9.9 meV per Ce higher. The list leaves out further states, from +13.6 up."]}}